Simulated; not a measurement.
{"formula": "MnS2", "space_group": "Pa-3", "property": "vacancy", "of": {"defect": "Mn vacancy", "charge": 0}, "method": {"name": "r²SCAN supercell, relaxed in a fixed cell", "program": "dft", "known_error": "In 25 pure metals the vacancy's energy was 0.3 eV from the measured one on average and up to 1.1 eV off, and five vacancies other than O's in compounds with a gap were 0.2 to 1.1 eV too low; no alloy or metallic compound was checked, and of magnetic compounds only two oxides, whose O vacancies were 0.3 and 0.9 eV too high."}, "notes": ["It is in an antiferromagnetic supercell of 96 atoms that repeats every 12.1 Å.", "In the compound the chemical potential of Mn is at most its element's, and wherever it is lower, the vacancy costs less by as much.", "This functional tends to spread holes that may really be localised, with a distortion and a deep level, and no starting structure was made to localise a single one.", "Only the neutral defect was calculated, though in a crystal with a gap a charged one may cost less.", "The remaining notes are on the crystal's structure and ground state.", "A real form can lie above another if it is made at high pressure or temperature. DFT can also misrank two forms, as r²SCAN puts rutile above anatase, and hcp Co above bcc.", "r²SCAN can choose the wrong magnetic order, or give one to a crystal that really has none."], "caution": "Some of these results are doubtful; see the notes after them.", "values": {"formation_energy_with_its_atom_put_in_its_element_eV": 2.55, "the_same_with_no_atom_moved_eV": 2.78, "element_as": "antiferromagnetic δ-Mn (space group Im-3m, lower in r²SCAN than its usual form)", "change_of_net_moment_muB": null}, "structure": {"cell": {"a": 6.056}, "sites": [["Mn", "4a", 0, 0, 0], ["S", "8c", 0.4004, 0.4004, 0.4004]], "relaxed_in": "r²SCAN", "starting_structure": "a measured one from the Crystallography Open Database"}, "ground_state": {"method": "r²SCAN", "program": "dft", "energy_above_hull_meV_per_atom": 64, "magnetic_order": "antiferromagnetic"}, "notes_on_the_results": {"notes": ["Relaxing moves the nearest atoms: 6 S by 0.03 Å outwards on average.", "It has a net moment of 3.74 μB. This cell's electrons don't divide between the spins in whole numbers, as a lone defect's would, so its moment is unsure. The crystal's gap in r²SCAN is 1.08 eV, and the vacancy leaves 2.0 holes in the valence band or near it. Electrons or holes crowd the band of so small a cell, and an estimate of that, 0.10 eV, has been taken off the energy. Even so, the vacancy's energy can lie 0.5 eV from a lone one's.", "A learned potential (PET-OMat) gave DFT its first guess, and found no other low minimum by pushing the atoms around this vacancy. Eight further starting structures for DFT had a new bond between two of the vacancy's anions, or one anion moved into the empty site. Those gave no clearly lower form. Also relaxed: the same site from a starting structure with an anion in the empty site, 2.19 eV higher (its largest move is S's 2.22 Å and its shortest new contact is S–S at 2.04 Å); the same site from a starting structure with an anion in the empty site, 2.25 eV higher (its largest move is S's 2.32 Å and its shortest new contact is S–S at 2.02 Å).", "The remaining notes are on the crystal's structure and ground state.", "The crystal lies 64 meV per atom above another structure of this formula, one built by analogy with a form of VS₂, in space group P-3m1.", "In its magnetic order, a distortion shifts atoms by up to 0.02 Å, which is averaged out in the structure that is given.", "Without a U, the gap in r²SCAN of a compound with moments on an open d shell can be several times too narrow."]}, "run_times": {"this_property": ["The learned potential PET-OMat, relaxations of a supercell with a vacancy (95 atoms, 1 defect position): 1.8 min on 16 vCPUs (AMD EPYC).", "r²SCAN relaxation in a fixed cell, 10 runs (6 k-points, spin-polarised): from 55 s (95 atoms, 4 steps) to 3.3 min (95 atoms, 11 steps) on 16 vCPUs (AMD EPYC), summing to 21 min.", "r²SCAN single point, 8 runs (spin-polarised): from 16 s (24 atoms, 108 k-points) to 3.4 min (95 atoms, 3×3×3 k-mesh) on 16 vCPUs (AMD EPYC), summing to 8.6 min.", "r²SCAN single point (24 atoms, 24 k-points, spin-polarised): 32 s on 4 vCPUs (AMD EPYC).", "Together these used 8.4 vCPU-hours.", "Its runs, timed or not, include those on the perfect crystal, but not any shared ones behind its element's energy."]}}